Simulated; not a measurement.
{"formula": "BeCdSn2As4", "space_group": "I-4", "property": "point defect", "of": {"defect": "Al on Be's site"}, "method": {"name": "DD-RSH-CAM supercell at one k-point, with the atoms held where r²SCAN+rVV10 left them after a search in PBEsol, and corrected for its size", "program": "VASP 6.6.1, with our DFT code for the band gap and the permittivities, and pydefect 0.10.1 for the correction", "known_error": "Seventeen donors' levels were 0.19 eV from measured ones on average, but the six deeper than 0.1 eV were 0.4 off and the worst 1.7."}, "notes": ["Those differ slightly, which adds to the error of any difference between the runs, and can by itself fail a check.", "Only the nearest neighbours are listed, so longer bonds may be left out.", "A shallow level's depth isn't the hybrid's own, since the model takes its mass and permittivity from the study in r²SCAN.", "The remaining notes are on the crystal's structure and ground state.", "With spin–orbit coupling a gap in r²SCAN+rVV10 is usually too narrow, so it needn't be nearer the real one than the gap without."], "caution": "Some of these results are doubtful; see the notes after them.", "structure": {"cell": {"a": 5.817, "c": 11.733}, "sites": [["Be", "2a", 0, 0, 0], ["Cd", "2c", 0, 0.5, 0.25], ["Sn", "2b", 0, 0, 0.5], ["Sn", "2d", 0, 0.5, 0.75], ["As", "8g", 0.2238, 0.2248, 0.8854]], "relaxed_in": "r²SCAN+rVV10", "starting_structure": "a calculated one from the Open Quantum Materials Database"}, "values": {"host_band_gap_eV": 0.86, "stable_charges": [1, 0], "further_charges_may_be_stable": true, "transition_levels": [{"charges": "+1/0", "above_valence_band_eV": 0.86, "below_conduction_band_eV": 0.0, "kind": "shallow donor"}]}, "ground_state": {"method": "r²SCAN+rVV10", "program": "our DFT code", "energy_above_hull_meV_per_atom": 22, "magnetic_order": "none"}, "notes_on_the_results": {"notes": ["Charges from +1 to −1 were calculated, in a supercell of 48 atoms whose images lie 10.9 Å apart. There, at one mean-value k-point, away from Γ, VASP relaxed ten defect structures with PBEsol, and then, with r²SCAN+rVV10, the best at each charge that the defect held. A relaxation stops, often at its first step in the second functional, once it is predicted to gain under 4 meV more in the first or 8 meV in the second, and that gain is counted. One that runs out of steps may have up to 50 meV left. The size correction (after Kumagai and Oba) uses a static permittivity of 13.9 to 14.1 by axis, from our DFT code's perturbation theory with r²SCAN. That functional gives this crystal a direct gap of only 0.51 eV, so the permittivity is a rough one, from a coarse k-mesh that avoids the points of high symmetry.", "VASP then ran DD-RSH-CAM on two of the defect's structures and on the perfect cell, with the atoms held. Those are the states that were stable in r²SCAN or might become so, and the hybrid hasn't tested any other charge. The valence-band top is the perfect cell's highest level, moved by r²SCAN's step from its k-point to the true top, and the gap of 0.9 eV is DD-RSH-CAM's by our DFT code. These values leave out spin–orbit coupling, which narrows the ground state's gap by 0.10 eV. DD-RSH-CAM's share of exact exchange falls from 100% at short range to 8% at long range, which is the inverse of the crystal's electronic permittivity, and is half way between at 0.4 Å.", "As the Fermi level rises through the gap, the defect's charge goes from +1 to 0. (+1/0) is shallow: no deeper state of its electron was found, and a hydrogen-like model with a calculated band mass of 0.084 free-electron masses binds it by under 0.01 eV. No negative state was found to be stable in the gap.", "Counting from the valence-band top, the study from r²SCAN+rVV10's energies, in HSE06's gap of 0.8 eV, has (+1/0) shallow, under 0.01 eV from the conduction-band bottom by a hydrogen-like model.", "At a charge of +1, it has 4 As at 2.45 Å, where Be had 4 As at 2.28 Å.", "In DD-RSH-CAM some of the charge is in a band at a charge of 0, so that state is left out.", "At a charge of −1 the extra electrons spread widely from each of the search's usual starting structures that settled in PBEsol, whose conduction band lies too low. So four distorted starting structures were relaxed again at a k-point where that band lies 0.19 eV higher. None gave a settled structure with those electrons localised in the gap. A DX centre isn't ruled out.", "These further numbers aren't settled. A state at a charge of 0 isn't counted, since some of the charge is in a band. If it is counted, then by DD-RSH-CAM's own states, at +1 and 0, (+1/0) lies 0.39 eV inside the conduction band. The energy of so spread an electron depends on the cell. At its one k-point, the perfect crystal's lowest empty level lies 0.72 eV above the conduction-band bottom, and the electron gains up to 0.14 eV by exchange with itself.", "The remaining notes are on the crystal's structure and ground state.", "In r²SCAN+rVV10, a gap as narrow as this crystal's is often half the real one, or less."]}, "run_times": {"this_property": ["Our DFT code, r²SCAN DFPT permittivity and Born charges with their ground state (8 atoms, 200 k-points, further k-points of its own for the field's response): 1.8 min on 16 vCPUs (AMD EPYC).", "Our DFT code, RPA@r²SCAN dielectric matrix at one q-point with its ground state (8 atoms, 4 k-points, 828 empty bands, 150 eV screening cutoff): 13 s on 16 vCPUs (AMD EPYC).", "Our DFT code, DD-RSH-CAM single point (8 atoms, 75 k-points): 44 s on 16 vCPUs (AMD EPYC).", "Our DFT code, DD-RSH-CAM's screened stand-in single point with band energies (8 atoms, 75 k-points, bands at 1 k-point): 43 s on 16 vCPUs (AMD EPYC).", "Our DFT code, r²SCAN single point, 2 runs (8 atoms): 9 s (4×4×4 k-mesh) and 15 s (200 k-points) on 4 vCPUs (AMD EPYC).", "Our DFT code, r²SCAN single point with band energies, 2 runs (8 atoms, 128 k-points): 10 s (bands at 3 k-points) and 24 s (bands at 97 k-points) on 4 vCPUs (AMD EPYC).", "Our DFT code, HSE06 single point with band energies (8 atoms, 75 k-points, bands at 1 k-point): 44 s on 16 vCPUs (AMD EPYC).", "Our DFT code, r²SCAN single point with band energies (8 atoms, 5×5×5 k-mesh, bands at 4 k-points): 15 s on 4 vCPUs (AMD EPYC).", "Our DFT code, r²SCAN DFPT permittivity and Born charges with their ground state (8 atoms, 4×4×4 k-mesh): 3.2 min on 16 vCPUs (AMD EPYC).", "Our DFT code, r²SCAN DFPT Γ-point phonons with their ground state (8 atoms, 4×4×4 k-mesh): 11 min on 16 vCPUs (AMD EPYC).", "pydefect, finite-size charge corrections, 10 runs: 2 to 3 s each on 4 vCPUs (AMD EPYC), summing to 22 s.", "Its runs, timed or not, include those on the perfect crystal, and the semilocal search for the defect's structures."]}}